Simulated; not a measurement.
{"formula": "Se2S", "space_group": "C2", "property": "Seebeck coefficient against doping and temperature", "of": {"carriers": "holes"}, "method": {"name": "Boltzmann equation at a constant relaxation time, on r²SCAN's bands with spin–orbit coupling and without rVV10", "program": "The DFT code and BoltzTraP2 26.3.1", "known_error": "In our only tests with gaps over 1 eV in r²SCAN, on three oxides and TiCoSb, whose gaps reach 2.2 eV, it fell short of all 14 measured coefficients, typically by a third."}, "notes": ["BoltzTraP2 interpolated the bands from 664 k-points that symmetry leaves distinct, and misses further points near the edges by about 1 meV.", "Each mass is that of one parabolic band with as many holes and the same conductivity or Seebeck coefficient.", "The values without an axis are for grains of all orientations side by side. In so low a symmetry the axes are the conductivity's principal ones, which are found anew at each doping and temperature.", "While one sign of carrier conducts, the coefficient depends on how the relaxation time changes with energy, and not on its length. The second set of values has scattering in proportion to the density of states, which in doped crystals missed measurements by more, nearly always falling short, and sometimes had the wrong sign.", "The highest power factor is sought among the dopings of 10¹⁷ to 10²¹ per cm³ that give the coefficient the carriers' own sign, and leave the Fermi level within 0.5 eV of the gap.", "Doping only moves the Fermi level in the static crystal's bands, which is crude at 10²¹ per cm³. Phonon drag and polarons are left out, and whether the crystal can be so doped or so heated isn't calculated.", "The remaining notes are on the crystal's structure and ground state.", "The gap in r²SCAN+rVV10 is typically 20 to 30% too narrow, by our tests."], "caution": "Some of these results are doubtful; see the notes after them.", "values": {"net_doping_per_cm3": [1e+18, 1e+19, 1e+20, 1e+21], "seebeck_coefficient_microvolt_per_K": {"300 K": [610, 412, 218, 62], "600 K": [686, 488, 292, 109], "900 K": [727, 530, 332, 142]}, "seebeck_coefficient_with_scattering_by_density_of_states_microvolt_per_K": {"300 K": [566, 369, 180, 44], "600 K": [649, 451, 255, 85], "900 K": [691, 496, 299, 115]}, "seebeck_coefficient_by_axis_microvolt_per_K": {"best conducting": {"300 K": [606, 408, 214, 61], "600 K": [684, 486, 289, 109], "900 K": [727, 530, 332, 144]}, "second": {"300 K": [610, 412, 219, 61], "600 K": [686, 487, 290, 105], "900 K": [723, 526, 329, 136]}, "third": {"300 K": [618, 420, 226, 66], "600 K": [693, 495, 298, 112], "900 K": [731, 534, 336, 143]}}, "conductivity_over_relaxation_time_1e18_per_ohm_m_s": {"300 K": [0.049, 0.49, 4.8, 42], "600 K": [0.044, 0.44, 4.4, 39], "900 K": [0.04, 0.4, 4.0, 36]}, "conductivity_over_relaxation_time_by_axis_1e18_per_ohm_m_s": {"best conducting": {"300 K": [0.077, 0.77, 7.6, 63], "600 K": [0.069, 0.69, 6.8, 59], "900 K": [0.062, 0.61, 6.1, 55]}, "second": {"300 K": [0.038, 0.38, 3.7, 33], "600 K": [0.034, 0.34, 3.4, 30], "900 K": [0.031, 0.3, 3.0, 27]}, "third": {"300 K": [0.031, 0.31, 3.2, 30], "600 K": [0.03, 0.3, 3.0, 28], "900 K": [0.028, 0.28, 2.8, 26]}}, "undoped_seebeck_coefficient_microvolt_per_K": {"900 K": 116}, "undoped_seebeck_coefficient_with_scattering_by_density_of_states_microvolt_per_K": {"900 K": -237}, "undoped_seebeck_coefficient_by_axis_microvolt_per_K": {"best conducting": {"900 K": 58}, "second": {"900 K": 92}, "third": {"900 K": 301}}, "undoped_conductivity_over_relaxation_time_1e18_per_ohm_m_s": {"900 K": 0.0021}, "undoped_conductivity_over_relaxation_time_by_axis_1e18_per_ohm_m_s": {"best conducting": {"900 K": 0.0034}, "second": {"900 K": 0.0017}, "third": {"900 K": 0.0013}}, "undoped_carriers_of_each_sign_per_cm3": {"900 K": 2.9e+16}, "fermi_level_below_the_valence_band_top_eV": {"300 K": [-0.12, -0.06, 0.01, 0.14], "600 K": [-0.29, -0.17, -0.05, 0.12], "900 K": [-0.49, -0.31, -0.13, 0.1]}, "conductivity_mass_in_electron_masses": {"300 K": [0.58, 0.58, 0.58, 0.67], "600 K": [0.64, 0.64, 0.64, 0.72], "900 K": [0.7, 0.7, 0.71, 0.79]}, "seebeck_mass_in_electron_masses": {"300 K": [2.5, 2.5, 2.4, 2.1], "600 K": [2.2, 2.2, 2.2, 2.0], "900 K": [2.1, 2.1, 2.0, 1.9]}, "highest_power_factor_over_relaxation_time_1e10_W_per_m_K2_s": {"300 K": 26, "600 K": 53, "900 K": 75}, "doping_at_that_power_factor_per_cm3": {"300 K": 2e+20, "600 K": 5e+20, "900 K": 7e+20}, "seebeck_coefficient_at_that_power_factor_microvolt_per_K": {"300 K": 150, "600 K": 166, "900 K": 172}, "gap_of_these_bands_eV": 1.46}, "structure": {"cell": {"a": 7.288, "b": 4.448, "c": 4.824, "beta": 90.69}, "sites": [["Se", "4c", 0.1148, 0, 0.3256], ["S", "2a", 0, 0.6933, 0]], "relaxed_in": "r²SCAN+rVV10", "starting_structure": "a calculated one from the Alexandria database"}, "ground_state": {"method": "r²SCAN+rVV10", "program": "dft", "energy_above_hull_meV_per_atom": 35, "magnetic_order": "none"}, "notes_on_the_results": {"notes": ["The bands have a gap of 1.46 eV, against a gap of 1.47 eV without spin–orbit coupling.", "Within 0.3 eV of their top, the valence bands have maxima at the zone-boundary point k = (1, 0, −0.5) (one valley) and at the zone-boundary point k = (0.5, 0.5, −0.5) (2 valleys). Here k is in the reciprocal axes of the conventional cell. Valleys with a barrier of under 15 meV between them count as one.", "The undoped values hang on the gap, and the coefficient above all on the assumption that electrons and holes have the same relaxation time. At 900 K the two sets disagree even in its sign, so the bands alone don't settle it. At 900 K they hold only for a perfect crystal, since a real one's defects can outnumber so few carriers. At 300 and 600 K the gap is too wide for the sums to give them."]}, "run_times": {"this_property": ["r²SCAN single point, 2 runs (3 atoms): 6 s (128 k-points) and 9 s (486 k-points) on 4 vCPUs (Intel Xeon).", "r²SCAN single point with band energies, 3 runs (3 atoms, 128 k-points): from 6 s (bands at 27 k-points) to 11 s (bands at 215 k-points) on 4 vCPUs (Intel Xeon), summing to 24 s.", "r²SCAN+SOC single point with band energies, 3 runs (3 atoms, 128 k-points): from 9 s (bands at 140 k-points) to 13 s (bands at 301 k-points) on 16 vCPUs (AMD EPYC), summing to 33 s.", "BoltzTraP2, band interpolation and Boltzmann transport (3 atoms, 12 bands, 664 irreducible k-points): 17 s on 4 vCPUs (AMD EPYC).", "BoltzTraP2, band interpolation and search for valleys (3 atoms, 12 bands, 664 irreducible k-points): 13 s on 4 vCPUs (AMD EPYC).", "Together these used 13 vCPU-minutes."]}}